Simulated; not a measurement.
{"formula": "La6Pd2O", "space_group": "P2_1/c", "property": "electric field gradients and quadrupole couplings", "method": {"name": "r²SCAN", "program": "dft", "known_error": "In our tests on 74 crystals, none a known magnet or with a U, 83 quadrupole couplings lay typically 10% from the measured ones, but small ones can be far off, and in four salts with nearly degenerate d orbitals Fe's Mössbauer splittings were mostly 1.6 to 3 times too large."}, "notes": ["The gradients are for atoms at rest. Vzz is the tensor's principal value of largest size. A coupling is the size of eQVzz/h, for the isotope's tabulated quadrupole moment Q (Stone, IAEA, INDC(NDS)-0833, 2021). A site's number counts its element's sites in the structure's order."], "caution": "Some of these results are doubtful; see the notes after them.", "values": {"sites": {"La1": {"Vzz_1e21_V_per_m2": -8.32, "asymmetry": 0.89, "Vzz_axis": "at 17° to its shortest bond (to O)", "isotope": "139La", "quadrupole_coupling_size_MHz": 41.4, "highest_NQR_line_MHz": 8.12}, "La2": {"Vzz_1e21_V_per_m2": -8.65, "asymmetry": 0.58, "Vzz_axis": "towards a neighbouring O", "isotope": "139La", "quadrupole_coupling_size_MHz": 43.1, "highest_NQR_line_MHz": 8.91}, "La3": {"Vzz_1e21_V_per_m2": -8.6, "asymmetry": 0.77, "Vzz_axis": "at 33° to its shortest bond (to O)", "isotope": "139La", "quadrupole_coupling_size_MHz": 42.8, "highest_NQR_line_MHz": 8.59}, "Pd": {"Vzz_1e21_V_per_m2": null}, "O": {"Vzz_1e21_V_per_m2": -0.66, "asymmetry": 0.45, "isotope": "17O", "quadrupole_coupling_size_MHz": 0.408, "highest_NQR_line_MHz": 0.118}}}, "structure": {"cell": {"a": 6.742, "b": 7.351, "c": 12.468, "beta": 123.36}, "sites": [["La", "4e", 0.1043, 0.183, 0.4373], ["La", "4e", 0.2576, 0.6677, 0.4387], ["La", "4e", 0.3748, 0.0333, 0.2368], ["Pd", "4e", 0.1808, 0.1148, 0.7498], ["O", "2a", 0, 0, 0]], "relaxed_in": "r²SCAN", "starting_structure": "a calculated one from the Alexandria database"}, "ground_state": {"method": "r²SCAN", "program": "dft", "energy_above_hull_meV_per_atom": 35, "magnetic_order": "ferromagnetic", "kind_of_order_is_decided_in_this_method": false}, "notes_on_the_results": {"notes": ["The run for the nuclei lost most of the crystal's weak moments, so its values aren't those of the magnetic state.", "In 10²¹ V/m², Vzz comes out as +10.6 (asymmetry 0.12) at Pd. That isn't given as a value, since it's what is left of large parts that cancel, on which our codes have disagreed.", "At O, a coarser mesh of k-points may change the gradient by up to a quarter, or by 0.04 × 10²¹ V/m² where it is small.", "Where the asymmetry is near 1, Vzz's sign and axis say little.", "The remaining notes are on the crystal's structure and ground state.", "The magnetic order is undecided, since the lowest states are too close to rank with confidence. DFT often gives a metal weak moments that the real one lacks, so this one's may not be real."]}, "run_times": {"this_property": ["r²SCAN single point with electric field gradients, 2 runs (18 atoms, spin-polarised): 8.5 min (180 k-points) and 8.8 min (360 k-points) on 16 vCPUs (Intel Xeon)."]}}